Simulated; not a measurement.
{"formula": "ZrO2", "space_group": "Fm-3m", "property": "Raman spectrum", "method": {"name": "harmonic modes at Γ, from force constants, Born charges and Raman tensors by perturbation theory in r²SCAN, with Placzek's formula for a powder's areas at 532 nm and 300 K, off resonance", "program": "The DFT code, with our own scripts for the modes, their symmetries and their areas", "known_error": "In our tests on 40 insulators, half of 110 measured Raman lines were met within 1.4%, and nine in ten within 7%; the line of largest area was the one that is measured strongest in 8 of 10 crystals (whose spectra we took from memory), and no efficiency was set against a measured one."}, "notes": ["The remaining notes are on the crystal's structure and ground state.", "A real form can lie above another if it is made at high pressure or temperature. DFT can also misrank two forms, as r²SCAN puts rutile above anatase, and hcp Co above bcc.", "The gap in r²SCAN is typically 20 to 30% too narrow, by our tests."], "caution": "Some of these results are doubtful; see the notes after them.", "structure": {"cell": {"a": 5.089}, "sites": [["Zr", "4a", 0, 0, 0], ["O", "8c", 0.25, 0.25, 0.25]], "relaxed_in": "r²SCAN", "starting_structure": "a measured one from the Crystallography Open Database"}, "values": {"lines_allowed_by_symmetry": 1, "strongest_line_cm-1": 574, "strongest_line_percent_of_area": 100, "strongest_line_efficiency_1e-9_per_cm_per_sr": 310, "total_efficiency_1e-9_per_cm_per_sr": 310, "lines": [{"frequency_cm-1": 574, "symmetry": "T2g", "area_percent_of_strongest": 100, "kinetic_energy_and_motion": "O 100%"}], "optical_modes_by_where_symmetry_allows_them": {"Raman": "T2g", "infrared": "T1u"}, "mean_electronic_permittivity": 5.32}, "measured": ["Measured: electronic permittivity 4.8 (cubic)."], "ground_state": {"method": "r²SCAN", "program": "dft", "energy_above_hull_meV_per_atom": 56, "magnetic_order": "none"}, "notes_on_the_results": {"notes": ["Its harmonic spectrum, by frozen waves, has a mode of 217i cm⁻¹ at X, so the crystal may distort at 0 K, and all of this is for the undistorted structure.", "The remaining notes are on the crystal's structure and ground state.", "The crystal lies 56 meV per atom above another structure of this formula, a measured one (COD 2300296) in space group P2_1/c."]}, "run_times": {"this_property": ["r²SCAN DFPT Γ-point phonons, permittivity and Born charges with their ground state (3 atoms, 7×7×7 k-mesh, further k-points of its own for the field's response): 3 s on 4 vCPUs (AMD EPYC 9R45).", "r²SCAN DFPT Raman tensors and χ⁽²⁾ with their ground state (3 atoms, 5×5×5 k-mesh, 6×6×6 k-mesh for the density and further k-points of its own for the field's response): 6 s on 16 vCPUs (AMD EPYC).", "Together these used 1.8 vCPU-minutes."]}}